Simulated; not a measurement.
{"formula": "Rb2TcCl2F4", "space_group": "C2/m", "property": "electric field gradients and quadrupole couplings", "method": {"name": "r²SCAN", "program": "dft", "known_error": "In our tests on 74 crystals, none a known magnet or with a U, 83 quadrupole couplings lay typically 10% from the measured ones, but small ones can be far off, and in four salts with nearly degenerate d orbitals Fe's Mössbauer splittings were mostly 1.6 to 3 times too large."}, "notes": ["The gradients are for atoms at rest. Vzz is the tensor's principal value of largest size. A coupling is the size of eQVzz/h, for the isotope's tabulated quadrupole moment Q (Stone, IAEA, INDC(NDS)-0833, 2021).", "The gradients are those of the magnetic state, whose order, uneven filling of the orbitals or slight distortion can give a site a gradient or an asymmetry that the structure's symmetry forbids. Where it makes a site's atoms differ, the largest is given. An NQR line leaves out the hyperfine field of that order, which would split it.", "The remaining notes are on the crystal's structure and ground state.", "r²SCAN can choose the wrong magnetic order, or give one to a crystal that really has none."], "caution": "The crystal's structure or ground state is in some doubt; see the notes after the results.", "structure": {"cell": {"a": 11.886, "b": 6.275, "c": 5.114, "beta": 92.88}, "sites": [["Rb", "4i", 0.3632, 0, 0.3296], ["Tc", "2a", 0, 0, 0], ["Cl", "4i", 0.1793, 0, 0.8146], ["F", "8j", 0.0529, 0.2267, 0.2342]], "relaxed_in": "r²SCAN", "starting_structure": "a calculated one from the Alexandria database"}, "values": {"sites": {"Rb": {"Vzz_1e21_V_per_m2": -3.08, "asymmetry": 0.44, "isotope": "87Rb", "quadrupole_coupling_size_MHz": 9.93, "highest_NQR_line_MHz": 5.12}, "Tc": {"Vzz_1e21_V_per_m2": 9.95, "asymmetry": 0.24, "isotope": "99Tc", "quadrupole_coupling_size_MHz": 31.0, "highest_NQR_line_MHz": 5.15}, "Cl": {"Vzz_1e21_V_per_m2": 14.4, "asymmetry": 0.05, "Vzz_axis": "towards a neighbouring Tc", "isotope": "35Cl", "quadrupole_coupling_size_MHz": 28.5, "highest_NQR_line_MHz": 14.2}, "F": {"Vzz_1e21_V_per_m2": 11.1, "asymmetry": 0.1}}}, "ground_state": {"method": "r²SCAN", "program": "dft", "energy_above_hull_meV_per_atom": 46, "magnetic_order": "antiferromagnetic"}, "notes_on_the_results": {"notes": ["By Löwdin's projections, Cl's p orbital along the axis of Vzz holds 1.68 electrons, and the two across it 1.93 each on average. These counts move charge from anions to cations, so they compare only between sites with like neighbours, and to about 0.03 electron. In our tests such counts followed large changes of a gradient, but not always those of about 10%.", "The remaining notes are on the crystal's structure and ground state.", "Without a U, the gap in r²SCAN of a compound with moments on an open d shell can be several times too narrow."]}, "run_times": {"this_property": ["r²SCAN single point with electric field gradients (18 atoms, 128 k-points, spin-polarised): 20 s on 16 vCPUs (Intel Xeon).", "r²SCAN single point (18 atoms, 128 k-points, spin-polarised): 22 s on 16 vCPUs (Intel Xeon).", "Together these used 11 vCPU-minutes."]}}